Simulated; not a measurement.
{"formula": "Ca6Ni5O15", "space_group": "P2_1", "property": "surface energy and band edges", "of": {"face": "(0 1 1)", "terminations": ["O, with 3 O at 0.17 Å, Ca2Ni2O2 at 0.45 Å and O at 0.89 Å beneath it as cut", "2 O, with Ca2Ni2 at 0.50 Å, 2 O at 0.99 Å, O at 1.38 Å, 3 O at 1.56 Å, Ca2Ni2O2 at 1.84 Å and 2 O at 2.27 Å beneath it as cut"]}, "method": {"name": "r²SCAN+U (U = 2.4 eV on Ni) on a slab", "program": "dft"}, "notes": ["The cut breaks 18.0 Ca–O (2.28 to 2.75 Å) and 6.7 Ni–O (1.86 to 1.88 Å) bonds per nm², for the two new faces together.", "The slab's two sides differ, so its energy and stress are their means, and any pair of numbers is in the order of the terminations.", "The slab is bare and stoichiometric. A learned potential (PET-OMat) chose its cut and starting positions, from which r²SCAN+U relaxed it, with its middle held.", "The remaining notes are on the crystal's structure and ground state.", "In our tests on oxides, the gap in r²SCAN with a U missed measured ones by 0.5 eV on average, and was about as often too wide as too narrow.", "r²SCAN+U can choose the wrong magnetic order, or give one to a crystal that really has none.", "With a U, an order of the d orbitals can distort a crystal far more than it really does."], "caution": "Some of these results are doubtful; see the notes after them.", "values": {"mean_surface_energy_J_per_m2": null, "ionisation_energy_eV": null, "electron_affinity_eV": null}, "structure": {"cell": {"a": 6.655, "b": 9.138, "c": 9.783, "beta": 95.17}, "sites": [["Ca", "2a", 0.001, 0, 0.2449], ["Ca", "2a", 0.1857, 0.3003, 0.099], ["Ca", "2a", 0.1928, 0.8047, 0.5918], ["Ca", "2a", 0.3554, 0.969, 0.9243], ["Ca", "2a", 0.3571, 0.475, 0.4283], ["Ca", "2a", 0.4953, 0.3386, 0.7556], ["Ni", "2a", 0.0004, 0.6485, 0.2513], ["Ni", "2a", 0.1976, 0.6427, 0.0511], ["Ni", "2a", 0.2028, 0.1513, 0.5512], ["Ni", "2a", 0.3989, 0.1534, 0.3499], ["Ni", "2a", 0.4034, 0.6446, 0.8533], ["O", "2a", 0.0738, 0.6216, 0.4395], ["O", "2a", 0.0766, 0.1215, 0.9356], ["O", "2a", 0.1517, 0.249, 0.3805], ["O", "2a", 0.1531, 0.7393, 0.8777], ["O", "2a", 0.1581, 0.2952, 0.679], ["O", "2a", 0.1644, 0.7903, 0.18], ["O", "2a", 0.2101, 0.5282, 0.2076], ["O", "2a", 0.2167, 0.0318, 0.7055], ["O", "2a", 0.2606, 0.4771, 0.9466], ["O", "2a", 0.2785, 0.9949, 0.4393], ["O", "2a", 0.3405, 0.0615, 0.1566], ["O", "2a", 0.3402, 0.5704, 0.6726], ["O", "2a", 0.4676, 0.7027, 0.0377], ["O", "2a", 0.473, 0.2139, 0.55], ["O", "2a", 0.4928, 0.3166, 0.2603]], "relaxed_in": "r²SCAN+U (U = 2.4 eV on Ni)", "starting_structure": "a guess, made by putting other elements into another crystal's structure, and relaxing or resizing it with learned potentials", "slab": {"atoms": 156, "thickness_A": 20.0, "surface_cell": {"a": 6.66, "b": 13.39, "gamma": 93.8}}}, "ground_state": {"method": "r²SCAN+U", "program": "dft", "energy_above_hull_meV_per_atom": 30, "magnetic_order": "antiferromagnetic", "kind_of_order_is_decided_in_this_method": false}, "notes_on_the_results": {"notes": ["More than 3.5 Å below the face, neighbouring atoms move 0.5 Å against each other as the slab relaxes, so it may no longer be a piece of this crystal. So its figures are unreliable, and none is given as a value.", "In the slab's middle, the orbitals that have a U started from the crystal's own filling. Near its faces they went on from a thinner slab's, which had started from that too. The free atoms were slightly shaken. Some or all of the outer Ni ions ended in another filling than the crystal's. The outer ions' other fillings weren't searched, and one may lie lower.", "The remaining notes are on the crystal's structure and ground state.", "The crystal's relaxation began in space group R32 with 26 atoms in the primitive cell, and didn't keep that symmetry.", "Against the structure on which the magnetic orders were first compared, the lowest one's relaxation shifts atoms by up to 0.12 Å."], "on_the_method": {"known_error": "None applies, since it gives no value."}}, "run_times": {"this_property": ["The learned potential PET-OMat, first guess at the structure, which DFT may not use (52 atoms): 14 s on 4 vCPUs (AMD EPYC).", "The learned potential PET-OMat, screening and relaxations of candidate slabs, 6 runs: from 7 s (at most 96 atoms) to 11 min (at most 200 atoms, 12 faces) on 16 vCPUs, summing to 16 min.", "r²SCAN+U single point, 15 runs (spin-polarised): from 64 s (52 atoms, 36 k-points) to 16 min (156 atoms, 8 k-points, cell with vacuum) on 16 vCPUs (AMD EPYC), summing to 91 min.", "r²SCAN+U single point, 2 runs (spin-polarised): 9.1 min (52 atoms, 450 k-points) and 63 min (156 atoms, 45 k-points, cell with vacuum) on 32 vCPUs (Intel Xeon).", "r²SCAN+U relaxation in a fixed cell, 10 runs (spin-polarised): from 2.1 min (52 atoms, 32 k-points, 6 steps) to 23 min (156 atoms, 8 k-points, cell with vacuum, 15 steps) on 16 vCPUs (AMD EPYC), summing to 92 min.", "r²SCAN+U single point with band energies, 3 runs (spin-polarised): from 37 s (52 atoms, 16 k-points, bands at 1 k-point) to 21 min (156 atoms, 15 k-points, bands at 17 k-points, cell with vacuum) on 16 vCPUs (AMD EPYC), summing to 40 min.", "HSE06 single point with band energies (52 atoms, 16 k-points, bands at 4 k-points, spin-polarised): 2.7 min on 32 vCPUs (AMD EPYC).", "HSE06 single point, unfinished (104 atoms, 6 k-points, spin-polarised, cell with vacuum): 20 h on 32 vCPUs (AMD EPYC).", "r²SCAN+U single point, out of memory (156 atoms, 45 k-points, spin-polarised, cell with vacuum): 93 s on 32 vCPUs (Intel Xeon).", "Together these used 744 vCPU-hours.", "These runs were for 4 cuts of its faces together."]}}